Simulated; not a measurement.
{"formula": "Li4MnV3O8", "space_group": "C2/m", "property": "electric field gradients and quadrupole couplings", "method": {"name": "r²SCAN+U (U = 1.7 eV on Mn and 1 eV on V)", "program": "dft", "known_error": "In our tests on 74 crystals, none a known magnet or with a U, 83 quadrupole couplings lay typically 10% from the measured ones, but small ones can be far off, and in four salts with nearly degenerate d orbitals Fe's Mössbauer splittings were mostly 1.6 to 3 times too large."}, "notes": ["The gradients are for atoms at rest. Vzz is the tensor's principal value of largest size. A coupling is the size of eQVzz/h, for the isotope's tabulated quadrupole moment Q (Stone, IAEA, INDC(NDS)-0833, 2021). A site's number counts its element's sites in the structure's order.", "The gradients are those of the magnetic state, whose order, uneven filling of the orbitals or slight distortion can give a site a gradient or an asymmetry that the structure's symmetry forbids. Where it makes a site's atoms differ, the largest is given. An NQR line leaves out the hyperfine field of that order, which would split it.", "The remaining notes are on the crystal's structure and ground state.", "In our tests on oxides, the gap in r²SCAN with a U missed measured ones by 0.5 eV on average, and was about as often too wide as too narrow.", "r²SCAN+U can choose the wrong magnetic order, or give one to a crystal that really has none."], "caution": "Some of these results are doubtful; see the notes after them.", "values": {"sites": {"Li1": {"Vzz_1e21_V_per_m2": 0.046, "asymmetry": 0.5, "isotope": "7Li", "quadrupole_coupling_size_MHz": 0.045, "highest_NQR_line_MHz": 0.023}, "Li2": {"Vzz_1e21_V_per_m2": -0.139, "asymmetry": 0.43, "isotope": "7Li", "quadrupole_coupling_size_MHz": 0.134, "highest_NQR_line_MHz": 0.069}, "Li3": {"Vzz_1e21_V_per_m2": 0.076, "asymmetry": 0.34, "isotope": "7Li", "quadrupole_coupling_size_MHz": 0.073, "highest_NQR_line_MHz": 0.037}, "Mn": {"Vzz_1e21_V_per_m2": -4.4, "asymmetry": 0.28, "isotope": "55Mn", "quadrupole_coupling_size_MHz": 35.1, "highest_NQR_line_MHz": 10.4}, "V1": {"Vzz_1e21_V_per_m2": -7.29, "asymmetry": 0.52, "Vzz_axis": "towards a neighbouring O", "isotope": "51V", "quadrupole_coupling_size_MHz": 9.16, "highest_NQR_line_MHz": 1.91}, "V2": {"Vzz_1e21_V_per_m2": 5.29, "asymmetry": 0.94, "Vzz_axis": "at 59° to its shortest bond (to O)", "isotope": "51V", "quadrupole_coupling_size_MHz": 6.65, "highest_NQR_line_MHz": 1.29}, "O1": {"Vzz_1e21_V_per_m2": -1.79, "asymmetry": 0.17, "isotope": "17O", "quadrupole_coupling_size_MHz": 1.11, "highest_NQR_line_MHz": 0.33}, "O2": {"Vzz_1e21_V_per_m2": -0.49, "asymmetry": 0.26, "isotope": "17O", "quadrupole_coupling_size_MHz": 0.301, "highest_NQR_line_MHz": 0.089}, "O3": {"Vzz_1e21_V_per_m2": 3.48, "asymmetry": 0.24, "isotope": "17O", "quadrupole_coupling_size_MHz": 2.16, "highest_NQR_line_MHz": 0.639}}}, "structure": {"cell": {"a": 10.381, "b": 5.78, "c": 5.832, "beta": 124.54}, "sites": [["Li", "2a", 0, 0, 0], ["Li", "2b", 0, 0.5, 0], ["Li", "4f", 0.25, 0.25, 0.5], ["Mn", "2c", 0, 0, 0.5], ["V", "2d", 0, 0.5, 0.5], ["V", "4e", 0.25, 0.25, 0], ["O", "4i", 0.2575, 0, 0.773], ["O", "4i", 0.2558, 0, 0.2433], ["O", "8j", 0.0062, 0.2439, 0.7369]], "relaxed_in": "r²SCAN+U (U = 1.7 eV on Mn and 1 eV on V)", "starting_structure": "a calculated one from the Materials Project"}, "ground_state": {"method": "r²SCAN+U", "program": "dft", "energy_above_hull_meV_per_atom": 33, "magnetic_order": "ferrimagnetic", "kind_of_order_is_decided_in_this_method": false}, "notes_on_the_results": {"notes": ["By Löwdin's projections, V1's d orbitals hold 3.35 electrons, and dxy + dx²−y² − (dxz + dyz)/2 − dz² is −0.66, with z along the axis of Vzz; V2's d orbitals hold 3.36 electrons, and dxy + dx²−y² − (dxz + dyz)/2 − dz² is +0.36, with z along the axis of Vzz. These counts move charge from anions to cations, so they compare only between sites with like neighbours, and to about 0.03 electron. A positive imbalance makes Vzz more positive, but uneven p orbitals, which aren't counted, often outweigh it.", "Where the asymmetry is near 1, Vzz's sign and axis say little.", "The remaining notes are on the crystal's structure and ground state.", "The magnetic order is undecided, since the lowest states are too close to rank with confidence.", "Against the structure on which the magnetic orders were first compared, the lowest one's relaxation shifts atoms by up to 0.06 Å.", "The electrons with a U may settle in several states, and this is the lowest that a search found in this cell."]}, "run_times": {"this_property": ["r²SCAN+U single point with electric field gradients (16 atoms, 320 k-points, spin-polarised): 53 s on 16 vCPUs (Intel Xeon).", "r²SCAN+U single point (16 atoms, 320 k-points, spin-polarised): 51 s on 16 vCPUs (Intel Xeon).", "Together these used 28 vCPU-minutes."]}}